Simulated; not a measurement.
{"formula": "C13H10Cl2N2O", "space_group": "C2/c", "property": "band gap", "method": {"name": "HSE06, without phonons or spin–orbit coupling, but for the values that name the coupling", "program": "dft", "known_error": "In our tests on crystals of molecules or rare-gas atoms, HSE06's gap was 2 to 4.6 eV narrower than our G₀W₀'s and 3.8 narrower than one measured band gap, though 0.3 above one edge of absorption."}, "notes": ["Coordinates of k are in the reciprocal axes of the conventional cell."], "structure": {"cell": {"a": 27.009, "b": 4.58, "c": 9.563, "beta": 95.25}, "sites": [["C", "4e", 0, 0.137, 0.25], ["C", "8f", 0.069, 0.3207, 0.5035], ["C", "8f", 0.0765, 0.1024, 0.406], ["C", "8f", 0.1091, 0.4424, 0.584], ["C", "8f", 0.1246, 0.0014, 0.393], ["C", "8f", 0.1567, 0.3403, 0.5687], ["C", "8f", 0.1648, 0.1187, 0.4747], ["H", "8f", 0.0368, 0.2424, 0.8042], ["H", "8f", 0.0318, 0.3923, 0.5189], ["H", "8f", 0.1033, 0.3869, 0.1594], ["H", "8f", 0.1306, 0.17, 0.8185], ["H", "8f", 0.2021, 0.0401, 0.4641], ["O", "4e", 0, 0.4078, 0.25], ["N", "8f", 0.0362, 0.0238, 0.8234], ["Cl", "8f", 0.2067, 0.4905, 0.6715]], "relaxed_in": "r²SCAN+rVV10", "starting_structure": "a measured one from the Crystallography Open Database"}, "values": {"band_gap_eV": 4.33, "gap_type": "indirect", "valence_top_at": "zone-boundary point k = (0.5, 0.5, −0.5)", "conduction_bottom_at": "Γ", "least_direct_gap_eV": 4.46, "least_direct_gap_at": "Γ", "band_gap_with_spin_orbit_eV": 4.33}, "ground_state": {"method": "r²SCAN+rVV10", "program": "dft", "energy_above_hull_meV_per_atom": 278, "band_gap_eV": 3.55, "magnetic_order": "none"}, "notes_on_the_results": {"notes": ["Spin–orbit coupling doesn't change the gap in r²SCAN on this structure, and so is taken not to change HSE06's."]}, "run_times": {"this_property": ["HSE06 single point with band energies (56 atoms, 10 k-points, bands at 5 k-points): 31 s on 16 vCPUs (AMD EPYC).", "r²SCAN single point, 2 runs (56 atoms): 9 s (25 k-points) and 13 s (80 k-points) on 16 vCPUs (AMD EPYC).", "r²SCAN single point with band energies, 3 runs (56 atoms, 25 k-points): from 10 s (bands at 15 k-points) to 20 s (bands at 61 k-points) on 16 vCPUs (AMD EPYC), summing to 44 s.", "r²SCAN+SOC single point with band energies (56 atoms, 25 k-points, with a search for the band edges over many further k-points): 26 s on 16 vCPUs (AMD EPYC).", "Together these used 33 vCPU-minutes.", "Of these, the runs added for a study of the band edges with spin–orbit coupling (methods run: r²SCAN, r²SCAN+SOC) used 25 vCPU-minutes.", "A calculation may also rest on runs that weren't added for it."]}}